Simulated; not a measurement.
{"formula": "Sr2FeO3Cl", "space_group": "P4/nmm", "property": "refractive index and optical absorption", "method": {"name": "r²SCAN+U by independent particles, moved to HSE06's gap, without excitons, local fields, phonons or spin–orbit coupling", "program": "dft", "known_error": "We have no test on magnets, and in our tests on 54 other crystals with direct gaps over 1.2 eV, it missed the refractive index measured below the gap by 3% on average."}, "notes": ["In a magnet one shift for all transitions is crude, and those within an ion's own shell, which colour many such crystals, are missing.", "The onsets share the error of HSE06's gap. In our tests on 44 magnetic insulators of 3d metals, HSE06 missed the measured gap, mostly an edge of absorption, by 0.7 eV on average, and was usually too wide.", "The remaining notes are on the crystal's structure and ground state.", "In our tests on oxides, the gap in r²SCAN with a U missed measured ones by 0.5 eV on average, and was about as often too wide as too narrow.", "r²SCAN+U can choose the wrong magnetic order, or give one to a crystal that really has none."], "caution": "Some of these results are doubtful; see the notes after them.", "structure": {"origin_choice": 2, "cell": {"a": 3.931, "c": 14.375}, "sites": [["Sr", "2c", 0.25, 0.25, 0.0958], ["Sr", "2c", 0.25, 0.25, 0.343], ["Fe", "2c", 0.25, 0.25, 0.7937], ["O", "2c", 0.25, 0.25, 0.9256], ["O", "4f", 0.75, 0.25, 0.2297], ["Cl", "2c", 0.25, 0.25, 0.5764]], "relaxed_in": "r²SCAN+U (U = 2.5 eV on Fe)", "starting_structure": "a measured one from the Crystallography Open Database"}, "values": {"refractive_index_at_long_wavelengths": 1.94, "electronic_permittivity": 3.76, "refractive_index_at_589_nm": 1.99, "refractive_index_at_589_nm_by_polarisation": {"across c": 2.01, "along c": 1.96}, "birefringence_at_long_wavelengths": 0.038, "birefringence_at_589_nm": 0.053, "abbe_number": 24, "onset_of_direct_absorption_at_1_per_μm_eV": 4.02, "onset_above_band_gap_eV": 0.13, "onset_of_direct_absorption_at_10_per_μm_eV": 4.16, "direct_absorption_at_589_nm_per_μm": 0, "efficiency_of_an_ideal_solar_cell_0.5_μm_thick_by_direct_absorption_percent": 0.0}, "ground_state": {"method": "r²SCAN+U", "program": "dft", "energy_above_hull_meV_per_atom": 0, "magnetic_order": "antiferromagnetic"}, "notes_on_the_results": {"notes": ["Every transition is moved up by 1.05 eV, which makes the least direct gap 3.93 eV, as in HSE06. The band gap in HSE06 is 3.89 eV, and without phonons nothing is absorbed between the two.", "The transition across r²SCAN+U's least direct gap is forbidden or nearly so: its Kane energy 2|p|²/m is under 0.01 eV. The first transition at that point whose mean Kane energy is 1 eV or more lies 1.32 eV higher.", "Some polarisation reaches 1 per μm at 4.00 eV, and at 4.53 eV all of them do, a spread of 0.53 eV. By axis, it is first reached at 4.01 eV across c and 4.53 eV along c.", "Up to 11 eV, the mean ε₂, smoothed, has peaks of 2.0 at 4.4 eV, 3.7 at 5.4 eV and 1.9 at 7.0 eV.", "The order of its spins splits polarisations that the given structure makes alike, so the spread of the onsets is unsure, and the birefringence may owe something to that order."]}, "run_times": {"this_property": ["HSE06 single point with band energies (28 atoms, 16 k-points, bands at 4 k-points, spin-polarised): 67 s on 16 vCPUs (AMD EPYC).", "r²SCAN+U single point with independent-particle optics, 2 runs (28 atoms, 100 k-points, spin-polarised): 43 s (1 k-point for the optics, 106 empty bands) and 24 min (152 empty bands) on 16 vCPUs (AMD EPYC).", "Together these used 7.0 vCPU-hours."]}}